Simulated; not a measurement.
{"formula": "Mn2Sb3O5I3", "space_group": "P-1", "property": "effective masses", "method": {"name": "r²SCAN+U+rVV10 without spin–orbit coupling or phonons, as the bare bands' conductivity masses, averaged over each edge's carriers at 300 K", "program": "The DFT code and BoltzTraP2 26.3.1"}, "notes": ["A carrier's mass is the harmonic mean over directions.", "The distance to the next band is the least at one k-point, among the states within 0.1 eV of the edge.", "Spin–orbit coupling on its heavy atoms can change the masses markedly.", "The moments are held in their order, which a real crystal may have lost at 300 K. Another order, even of nearly the same energy, can halve or double a heavy mass.", "These masses can depend strongly on the U, and with the same U two codes differed by a quarter in one of our tests. Real carriers in such a crystal may hop as small polarons, which are left out.", "Coordinates of k are in the reciprocal axes of the conventional cell.", "The remaining notes are on the crystal's structure and ground state.", "In our tests on oxides of divalent Mn or Ni, the gap in r²SCAN with a U was mostly too narrow, by up to 1.8 eV.", "r²SCAN+U+rVV10 can choose the wrong magnetic order, or give one to a crystal that really has none."], "caution": "Some of these results are doubtful; see the notes after them.", "values": {"electron_mass_mₑ": 1.1, "electron_masses_by_direction_mₑ": {"at 6° from the normal to the bc plane": 0.57, "at 22° from b": 1.5, "at 19° from [011]": 3.3}, "electron_density_of_states_mass_mₑ": 2.0, "effective_density_of_conduction_states_at_300_K_per_cm3": 6.8e+19, "conduction_bottom_at": "near k = (−0.45, 0.2, 0.17)", "distance_to_the_next_conduction_band_of_its_spin_eV": 0.15, "hole_mass_mₑ": 4.8, "hole_masses_by_direction_mₑ": {"at 6° from the normal to the bc plane": 2.5, "at 14° from c": 5.8, "at 8° from b": 25}, "hole_density_of_states_mass_mₑ": 4.8, "effective_density_of_valence_states_at_300_K_per_cm3": 2.6e+20, "valence_top_at": "zone-boundary point k = (0.5, 0, 0)", "distance_to_the_next_valence_band_of_its_spin_eV": 0.18}, "structure": {"cell": {"a": 6.406, "b": 9.617, "c": 10.262, "alpha": 95.89, "beta": 107.2, "gamma": 92.39}, "sites": [["Mn", "2i", 0.2192, 0.417, 0.5002], ["Mn", "2i", 0.2493, 0.708, 0.7589], ["Sb", "2i", 0.2118, 0.434, 0.166], ["Sb", "2i", 0.2663, 0.7319, 0.4126], ["Sb", "2i", 0.2736, 0.1397, 0.2873], ["O", "2i", 0.0864, 0.3128, 0.2829], ["O", "2i", 0.1511, 0.6291, 0.5378], ["O", "2i", 0.356, 0.5413, 0.3545], ["O", "2i", 0.416, 0.2451, 0.4738], ["O", "2i", 0.4167, 0.2759, 0.1968], ["I", "2i", 0.1926, 0.8044, 0.0317], ["I", "2i", 0.2513, 0.4088, 0.8034], ["I", "2i", 0.2629, 0.9874, 0.6686]], "relaxed_in": "r²SCAN+U+rVV10 (U = 1.7 eV on Mn)", "starting_structure": "a calculated one from the Materials Project"}, "ground_state": {"method": "r²SCAN+U+rVV10", "program": "dft", "energy_above_hull_meV_per_atom": 0, "magnetic_order": "antiferromagnetic"}, "notes_on_the_results": {"on_the_method": {"known_error": "We have no test on magnets or on bands as narrow as its holes', whose masses depend strongly on the functional and the U, and whose real carriers often hop as small polarons."}}, "run_times": {"this_property": ["r²SCAN+U+rVV10 single point with band energies, 6 runs (26 atoms, 72 k-points, spin-polarised): from 71 s (bands at 1 k-point) to 8.3 min (bands at 320 k-points) on 16 vCPUs (AMD EPYC), summing to 31 min.", "BoltzTraP2, band interpolation and Boltzmann transport (26 atoms, 10 bands, 565 irreducible k-points): 7 s on 4 vCPUs (AMD EPYC).", "Together these used 8.3 vCPU-hours."]}}